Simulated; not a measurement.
{"formula": "Mg14NiSn", "space_group": "Amm2", "property": "plasma frequency and Fermi velocity", "method": {"name": "r²SCAN", "program": "The DFT code and BoltzTraP2 26.3.1", "known_error": "In our tests on 28 metals, its plasma frequencies missed the measured ones by 13% in the median and were mostly too high, most of all in the magnets Fe and FeSn, at 1.7 and 2.6 times the measured."}, "notes": ["BoltzTraP2 interpolated the bands from 1799 irreducible k-points. The sums over the Fermi surface are at 300 K, without spin–orbit coupling. The plasma frequency is Drude's, unscreened. All electrons are taken to have one mean free path λ, which isn't calculated. Correlations that make electrons heavier are left out."], "caution": "The crystal's structure or ground state is in some doubt; see the notes after the results.", "values": {"plasma_frequency_eV": 4.43, "rms_fermi_velocity_1e5_m_per_s": 6.72, "resistivity_times_mean_free_path_1e-16_ohm_m2": 18.1, "lowest_plasma_frequency_eV": 4.35, "highest_plasma_frequency_eV": 4.49, "resistivity_times_mean_free_path_along_best_axis_1e-16_ohm_m2": 17.5, "resistivity_times_mean_free_path_along_worst_axis_1e-16_ohm_m2": 18.9}, "structure": {"cell": {"a": 10, "b": 6.315, "c": 10.775}, "sites": [["Mg", "2a", 0, 0, 0], ["Mg", "2a", 0, 0, 0.4986], ["Mg", "4c", 0.2463, 0, 0.6696], ["Mg", "4c", 0.2582, 0, 0.1653], ["Mg", "4d", 0, 0.2476, 0.2525], ["Mg", "4e", 0.5, 0.2516, 0.7408], ["Mg", "8f", 0.2668, 0.2389, 0.9215], ["Ni", "2b", 0.5, 0, 0.013], ["Sn", "2b", 0.5, 0, 0.5014]], "relaxed_in": "r²SCAN", "starting_structure": "a calculated one from the Alexandria database"}, "ground_state": {"method": "r²SCAN", "program": "dft", "energy_above_hull_meV_per_atom": 83, "magnetic_order": "none"}, "notes_on_the_results": {"notes": ["The plasma frequency is 4.49 eV along b, 4.46 along c and 4.35 along a, with a root mean square of 4.43. On their own k-mesh, these sums have 0.35 states per eV and atom at the Fermi level.", "The resistivity times λ is 17.5 × 10⁻¹⁶ Ω m² along c, 17.8 along b and 18.9 along a, with a harmonic mean of 18.1.", "The remaining notes are on the crystal's structure and ground state.", "Another structure of this formula, one from the Materials Project in space group P-6m2, lies 6 meV per atom below the crystal."]}, "run_times": {"this_property": ["r²SCAN single point with band energies, 10 runs (16 atoms, 144 k-points): from 21 s (bands at 52 k-points) to 1.9 min (bands at 740 k-points) on 16 vCPUs (Intel Xeon), summing to 11 min.", "BoltzTraP2, band interpolation and Boltzmann transport, 5 runs (16 atoms, 11 bands): from 4 s (52 irreducible k-points) to 22 s (1,799 irreducible k-points) on 4 vCPUs (AMD EPYC), summing to 48 s.", "Together these used 3.1 vCPU-hours."]}}